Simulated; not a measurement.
{"formula": "CuZn(SO4)2", "space_group": "C2/m", "property": "effective masses", "method": {"name": "r²SCAN without spin–orbit coupling or phonons, as the bare bands' conductivity masses, averaged over each edge's carriers at 300 K", "program": "The DFT code and BoltzTraP2 26.3.1"}, "notes": ["A carrier's mass is the harmonic mean over directions.", "The distance to the next band is the least at one k-point, among the states within 0.1 eV of the edge.", "The masses are averaged over magnetic domains.", "The moments are held in their order, which a real crystal may have lost at 300 K. Another order, even of nearly the same energy, can halve or double a heavy mass.", "Values are capped at 50 mₑ. A heavier mass is only rough, and the interpolation's noise can make it far too light.", "The remaining notes are on the crystal's structure and ground state.", "r²SCAN can choose the wrong magnetic order, or give one to a crystal that really has none."], "caution": "Some of these results are doubtful; see the notes after them.", "structure": {"cell": {"a": 7.797, "b": 5.252, "c": 6.52, "beta": 92.27}, "sites": [["Cu", "2a", 0, 0, 0], ["Zn", "2c", 0, 0, 0.5], ["S", "4i", 0.3474, 0, 0.2535], ["O", "4i", 0.2404, 0, 0.062], ["O", "4i", 0.248, 0, 0.4385], ["O", "8j", 0.0409, 0.2689, 0.7461]], "relaxed_in": "r²SCAN", "starting_structure": "a calculated one, made by putting other elements into a structure from the Materials Project or the Crystallography Open Database and relaxing it with the learned potential PET-OMat"}, "values": {"electron_mass_mₑ": 12, "electron_masses_by_direction_mₑ": {"normal to the bc plane": 6.4, "along b": 11, "along c": "over 50"}, "electron_density_of_states_mass_mₑ": 12, "effective_density_of_conduction_states_at_300_K_per_cm3": 1e+21, "distance_to_the_next_conduction_band_of_its_spin_eV": 3.39, "hole_mass_mₑ": 2.6, "hole_masses_by_direction_mₑ": {"along b": 1.7, "at 23° from c": 2.9, "at 16° from [101]": 4.4}, "hole_density_of_states_mass_mₑ": 2.4, "effective_density_of_valence_states_at_300_K_per_cm3": 9.6e+19, "distance_to_the_next_valence_band_of_its_spin_eV": 0.35}, "ground_state": {"method": "r²SCAN", "program": "dft", "energy_above_hull_meV_per_atom": 17, "magnetic_order": "antiferromagnetic"}, "notes_on_the_results": {"notes": ["Electrons: 6.39 mₑ normal to the bc plane, 11.4 along b and 69 along c, with a harmonic mean of 11.6. Their density-of-states mass, with all bands and valleys, is 11.8 mₑ. At the edge's own wavevector, the next band of its spin lies 4.52 eV higher. Among the states within 0.1 eV of the edge, that vertical distance falls to about 3.39 eV.", "The gap of these bands, 0.95 eV, is well under HSE06's, 3.40, but HSE06 can overstate the gaps of such compounds, so either may be the nearer.", "The magnetic cell is twice as large as the crystal's primitive cell. That folds the bands, so the next band can be the same one, brought from another wavevector.", "The remaining notes are on the crystal's structure and ground state.", "The crystal lies 17 meV per atom above another structure of this formula, one built by analogy with a form of CuMgS₂O₈, in space group P2_1/c.", "Without a U, the gap in r²SCAN of a compound with moments on an open d shell can be several times too narrow."], "on_the_method": {"known_error": "We have no test on magnets or on bands as narrow as its electrons', whose masses depend strongly on the functional, and whose real carriers often hop as small polarons."}}, "run_times": {"this_property": ["r²SCAN single point with band energies, 6 runs (24 atoms, 144 k-points, spin-polarised): from 19 s (bands at 1 k-point) to 96 s (bands at 320 k-points) on 16 vCPUs (AMD EPYC), summing to 4.7 min.", "BoltzTraP2, band interpolation and Boltzmann transport (24 atoms, 6 bands, 385 irreducible k-points): 7 s on 4 vCPUs (AMD EPYC).", "Together these used 76 vCPU-minutes."]}}